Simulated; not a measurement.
{"formula": "Ca3DyAs3", "space_group": "Cc", "property": "refractive index and optical absorption", "method": {"name": "r²SCAN+rVV10 by independent particles, moved to HSE06's gap, without excitons, local fields, phonons or spin–orbit coupling", "program": "our DFT code", "known_error": "We have no test with 4f electrons held in the core, and in our tests on 54 other crystals with direct gaps over 1.2 eV, it missed the refractive index measured below the gap by 3% on average."}, "notes": ["The 4f electrons of Dy are held in the core, so every transition from or to them is missing, and the real crystal can absorb light below these onsets.", "The onsets share the error of HSE06's gap. In our tests on six semiconductors with 4f electrons in the core, HSE06's gap was narrower than the measured one, mostly an edge of absorption, by 0.35 eV on average and by up to 0.6.", "The remaining notes are on the crystal's structure and ground state.", "Dy is calculated as trivalent, with its 4f electrons held in the core, so their moment and levels are left out. Its PAW file is pslibrary's, regenerated with an added f projector that was set by agreement with VASP.", "The gap in r²SCAN+rVV10 is typically 20 to 30% too narrow, by our tests."], "values": {"refractive_index_at_long_wavelengths": 3.15, "electronic_permittivity": 9.92, "refractive_index_at_589_nm": 4.12, "refractive_index_at_589_nm_by_polarisation": {"at 7° from c": 3.96, "nearly perpendicular to the bc plane": 4.09, "along b": 4.3}, "birefringence_at_long_wavelengths": 0.046, "birefringence_at_589_nm": 0.344, "abbe_number": null, "onset_of_direct_absorption_at_1_per_μm_eV": 1.68, "onset_above_band_gap_eV": 0.25, "onset_of_direct_absorption_at_10_per_μm_eV": 2.07, "direct_absorption_at_589_nm_per_μm": 12, "efficiency_of_an_ideal_solar_cell_0.5_μm_thick_by_direct_absorption_percent": 23.9}, "structure": {"cell": {"a": 8.835, "b": 12.406, "c": 7.667, "beta": 125.08}, "sites": [["Ca", "4a", 0, 0.0017, 0], ["Ca", "4a", 0.1091, 0.2486, 0.2305], ["Ca", "4a", 0.3086, 0.1833, 0.8554], ["Dy", "4a", 0.0644, 0.4314, 0.8623], ["As", "4a", 0.2408, 0.3812, 0.6125], ["As", "4a", 0.319, 0.0601, 0.4924], ["As", "4a", 0.4265, 0.3097, 0.2309]], "relaxed_in": "r²SCAN+rVV10", "starting_structure": "a guess, made by putting other elements into another crystal's structure, and relaxing or resizing it with learned potentials"}, "ground_state": {"method": "r²SCAN+rVV10", "program": "our DFT code", "energy_above_hull_meV_per_atom": 0, "magnetic_order_without_4f_moments": "none"}, "notes_on_the_results": {"notes": ["Every transition is moved up by 0.34 eV, which makes the least direct gap 1.66 eV, as in HSE06. The band gap in HSE06 is 1.43 eV, and without phonons nothing is absorbed between the two.", "The transition across r²SCAN+rVV10's least direct gap, at Γ, is allowed: its Kane energy 2|p|²/m is 2.59 eV, as a mean over polarisations. Several states lie at each end, and the Kane energy is summed over those at one end.", "The polarisations' onsets lie close together: their spread, from where one reaches 1 per μm to where all do, is 0.03 eV.", "Up to 9 eV, the mean ε₂, smoothed by 0.1 eV, has peaks of 13 at 3.0 eV and 9.9 at 5.4 eV.", "Light of 589 nm lies above the direct gap, so the index there is the real part of a complex one, which we haven't tested and which can change fast with the wavelength. The mean index doesn't rise from 656 nm to 486, where it is 3.91 and 3.80, so it has no Abbe number.", "Sunlight (AM1.5G) offers 31.6 mA/cm² above the band gap of 1.43 eV, of which a film 500 nm thick on a mirror, with no reflection at its front, absorbs 23.0 by direct transitions. With only the radiative loss of a perfect absorber with that gap, a film's efficiency would be 23.9%."]}, "run_times": {"this_property": ["Our DFT code, HSE06 single point with band energies (14 atoms, 45 k-points, bands at 6 k-points): 4.2 min on 16 vCPUs (Intel Xeon).", "Our DFT code, r²SCAN+rVV10 single point with independent-particle optics (14 atoms, 60 k-points, 190 bands, k·p interpolation between the k-points): 4.2 min on 4 vCPUs (Intel Xeon).", "Our DFT code, r²SCAN+rVV10 single point with independent-particle optics (14 atoms, 60 k-points, 1 k-point for the optics, 62 empty bands): 2.1 min on 4 vCPUs (Intel Xeon).", "Together these used 93 vCPU-minutes."]}}